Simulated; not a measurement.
{"series": "A free film of polar orthorhombic (Pca2₁) HfO2 with (001) faces, 2 layers of cations thick, at its crystal's own lattice, with both faces ended alike", "what_changes": "the ending", "about": "These values are gathered from the members' own records, and the series may have further members that aren't given here. A pair of members is compared in the methods that have both. The methods disagree on it if two put it in opposite orders, each by more than any stated margin, and it's otherwise too close to tell if one is within that margin. Signs are counted likewise. A percentage is null where the mean size is within the margin. Agreement between methods doesn't show that they're right.", "quantities": [{"quantity": "the film's gap, in eV", "methods_and_checks": [{"for": ["bare"], "about": "Single points, in VASP unless another code is named, on r²SCAN+rVV10 structures that the learned potential PET-MAD searched, at 0 K with static nuclei. One-shot HSE06 is HSE06's energy and levels on r²SCAN+rVV10's orbitals, without self-consistency. The crystals' ionisation energies in HSE06, one-shot or self-consistent, against 9 from photoemission on oxides and GaN: 7% off on average (our mark is 10%), and 3 are too large in size; the changes between them are 71% off (mark 50%), and 24 of 27 go the right way. This missed our marks. A search with twice the effort, from another seed, found a lower form, by over 0.02 J/m², in 0 of 40 bare films that keep their phase. The largest gain was 0.00 J/m², or 0% of their mean surface energy. The records give the forms so found, but a film with no such start may have missed as much. One-shot gaps are wider than self-consistent ones by 10% in TiO2, 32% in CeO2, and within 5% of them in our other compounds that had both."}, {"for": ["2 × (H2O taken up) on each face"], "about": "Single points, in VASP unless another code is named, on r²SCAN+rVV10 structures that the learned potential PET-MAD searched, at 0 K with static nuclei. One-shot HSE06 is HSE06's energy and levels on r²SCAN+rVV10's orbitals, without self-consistency. The crystals' ionisation energies in HSE06, one-shot or self-consistent, against 9 from photoemission on oxides and GaN: 7% off on average (our mark is 10%), and 3 are too large in size; the changes between them are 71% off (mark 50%), and 24 of 27 go the right way. This missed our marks. A search with twice the effort, from another seed, found a lower form, by over 0.02 J/m², in 3 of 34 films with an ending or moved ions that keep their phase. The largest gain was 0.09 J/m², or 8% of their mean surface energy. The records give the forms so found, but a film with no such start may have missed as much. With hydrogen on the faces, the levels depend on which of several nearly tied arrangements is lowest. In 33 of our first 94 watered films with several forms, those within 0.1 eV of each other differed by over 0.5 eV in the vacuum's step, and by up to 1.9 eV, or 30% of an ionisation energy. One-shot gaps are wider than self-consistent ones by 10% in TiO2, 32% in CeO2, and within 5% of them in our other compounds that had both."}, {"for": ["2 × (O replaced by 2 F) on each face"], "about": "Single points, in VASP unless another code is named, on r²SCAN+rVV10 structures that the learned potential PET-MAD searched, at 0 K with static nuclei. One-shot HSE06 is HSE06's energy and levels on r²SCAN+rVV10's orbitals, without self-consistency. The crystals' ionisation energies in HSE06, one-shot or self-consistent, against 9 from photoemission on oxides and GaN: 7% off on average (our mark is 10%), and 3 are too large in size; the changes between them are 71% off (mark 50%), and 24 of 27 go the right way. This missed our marks. A search with twice the effort, from another seed, found a lower form, by over 0.02 J/m², in 3 of 34 films with an ending or moved ions that keep their phase. The largest gain was 0.09 J/m², or 8% of their mean surface energy. The records give the forms so found, but a film with no such start may have missed as much. One-shot gaps are wider than self-consistent ones by 10% in TiO2, 32% in CeO2, and within 5% of them in our other compounds that had both."}], "members": [{"member": "bare", "note": "It has left its phase, as it was cut.", "r²SCAN+rVV10": 4.8, "one-shot HSE06": 6.05, "HSE06": 5.94}, {"member": "2 × (H2O taken up) on each face", "note": "A film that we count as having left this phase is 0.13 J/m² lower in r²SCAN+rVV10. Its faces have over 11 μC/cm² of uncancelled charge. Any faces with which it leaves its phase are passed over, so its faces needn't be those that it has at other thicknesses. Its polar shift is only rough, and can be off by up to 40% of the crystal's. It's taken from its middle cations' bonded anions alone, as the film is too thin or too rearranged for their whole cages.", "r²SCAN+rVV10": 4.65, "one-shot HSE06": 5.43, "HSE06": 5.34}, {"member": "2 × (O replaced by 2 F) on each face", "note": "It has left its phase, as it was cut.", "r²SCAN+rVV10": 5.3, "one-shot HSE06": 6.6, "HSE06": 6.51}], "agreement": {"margin": 0.05, "all methods": {"on_each_member's_sign": {"agree": 3, "disagree": 0}, "on_each_pair's_order": {"agree": 3, "disagree": 0}}, "one-shot HSE06 against r²SCAN+rVV10": {"on_each_member's_sign": {"agree": 3, "disagree": 0}, "on_each_pair's_order": {"agree": 3, "disagree": 0}, "mean_difference": 1.11, "mean_absolute_difference_as_percent_of_the_mean_size": 22.6, "mean_absolute_difference_in_changes_between_members_as_percent_of_their_mean_size": 80.0}, "HSE06 against r²SCAN+rVV10": {"on_each_member's_sign": {"agree": 3, "disagree": 0}, "on_each_pair's_order": {"agree": 3, "disagree": 0}, "mean_difference": 1.01, "mean_absolute_difference_as_percent_of_the_mean_size": 20.6, "mean_absolute_difference_in_changes_between_members_as_percent_of_their_mean_size": 80.0}}}, {"quantity": "the vacuum's level beside the polarisation's negative face, over that beside its positive one, in eV", "methods_and_checks": [{"for": ["bare"], "about": "Single points, in VASP unless another code is named, on r²SCAN+rVV10 structures that the learned potential PET-MAD searched, at 0 K with static nuclei. One-shot HSE06 is HSE06's energy and levels on r²SCAN+rVV10's orbitals, without self-consistency. It hasn't been checked against measurements. A search with twice the effort, from another seed, found a lower form, by over 0.02 J/m², in 0 of 40 bare films that keep their phase. The largest gain was 0.00 J/m², or 0% of their mean surface energy. The records give the forms so found, but a film with no such start may have missed as much."}, {"for": ["2 × (H2O taken up) on each face"], "about": "Single points, in VASP unless another code is named, on r²SCAN+rVV10 structures that the learned potential PET-MAD searched, at 0 K with static nuclei. One-shot HSE06 is HSE06's energy and levels on r²SCAN+rVV10's orbitals, without self-consistency. It hasn't been checked against measurements. A search with twice the effort, from another seed, found a lower form, by over 0.02 J/m², in 3 of 34 films with an ending or moved ions that keep their phase. The largest gain was 0.09 J/m², or 8% of their mean surface energy. The records give the forms so found, but a film with no such start may have missed as much. With hydrogen on the faces, the levels depend on which of several nearly tied arrangements is lowest. In 33 of our first 94 watered films with several forms, those within 0.1 eV of each other differed by over 0.5 eV in the vacuum's step, and by up to 1.9 eV, or 30% of an ionisation energy."}, {"for": ["2 × (O replaced by 2 F) on each face"], "about": "Single points, in VASP unless another code is named, on r²SCAN+rVV10 structures that the learned potential PET-MAD searched, at 0 K with static nuclei. One-shot HSE06 is HSE06's energy and levels on r²SCAN+rVV10's orbitals, without self-consistency. It hasn't been checked against measurements. A search with twice the effort, from another seed, found a lower form, by over 0.02 J/m², in 3 of 34 films with an ending or moved ions that keep their phase. The largest gain was 0.09 J/m², or 8% of their mean surface energy. The records give the forms so found, but a film with no such start may have missed as much."}], "members": [{"member": "bare", "note": "It has left its phase, as it was cut.", "r²SCAN+rVV10": 0.0, "r²SCAN": 0.0, "PBEsol": 0.0, "LDA": 0.0}, {"member": "2 × (H2O taken up) on each face", "note": "A film that we count as having left this phase is 0.13 J/m² lower in r²SCAN+rVV10. Its faces have over 11 μC/cm² of uncancelled charge. Any faces with which it leaves its phase are passed over, so its faces needn't be those that it has at other thicknesses. Its polar shift is only rough, and can be off by up to 40% of the crystal's. It's taken from its middle cations' bonded anions alone, as the film is too thin or too rearranged for their whole cages.", "r²SCAN+rVV10": 0.39, "r²SCAN": 0.39, "PBEsol": 0.32, "LDA": 0.31}, {"member": "2 × (O replaced by 2 F) on each face", "note": "It has left its phase, as it was cut.", "r²SCAN+rVV10": 0.0, "r²SCAN": 0.0, "PBEsol": 0.0, "LDA": 0.0}], "agreement": {"margin": 0.05, "all methods": {"on_each_member's_sign": {"agree": 1, "disagree": 0, "too_close_to_tell": 2}, "on_each_pair's_order": {"agree": 2, "disagree": 0, "too_close_to_tell": 1}}, "r²SCAN against r²SCAN+rVV10": {"on_each_member's_sign": {"agree": 1, "disagree": 0, "too_close_to_tell": 2}, "on_each_pair's_order": {"agree": 2, "disagree": 0, "too_close_to_tell": 1}, "mean_difference": 0.0, "mean_absolute_difference_as_percent_of_the_mean_size": 0.0, "mean_absolute_difference_in_changes_between_members_as_percent_of_their_mean_size": 0.0}, "PBEsol against r²SCAN+rVV10": {"on_each_member's_sign": {"agree": 1, "disagree": 0, "too_close_to_tell": 2}, "on_each_pair's_order": {"agree": 2, "disagree": 0, "too_close_to_tell": 1}, "mean_difference": -0.0233, "mean_absolute_difference_as_percent_of_the_mean_size": 17.9, "mean_absolute_difference_in_changes_between_members_as_percent_of_their_mean_size": 17.9}, "LDA against r²SCAN+rVV10": {"on_each_member's_sign": {"agree": 1, "disagree": 0, "too_close_to_tell": 2}, "on_each_pair's_order": {"agree": 2, "disagree": 0, "too_close_to_tell": 1}, "mean_difference": -0.0267, "mean_absolute_difference_as_percent_of_the_mean_size": 20.5, "mean_absolute_difference_in_changes_between_members_as_percent_of_their_mean_size": 20.5}}}]}